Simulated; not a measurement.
{"formula": "SrCa3Pd", "space_group": "Pm-3m", "property": "plasma frequency and Fermi velocity", "method": {"name": "r²SCAN", "program": "The DFT code and BoltzTraP2 26.3.1", "known_error": "In our tests on 28 metals, its plasma frequencies missed the measured ones by 13% in the median and were mostly too high, most of all in the magnets Fe and FeSn, at 1.7 and 2.6 times the measured."}, "notes": ["BoltzTraP2 interpolated the bands from 55 irreducible k-points. The sums over the Fermi surface are at 300 K, without spin–orbit coupling. The plasma frequency is Drude's, unscreened. All electrons are taken to have one mean free path λ, which isn't calculated. Correlations that make electrons heavier are left out.", "These are the figures of the magnetic order that is given, and can change much with that order."], "caution": "The crystal's structure or ground state is in some doubt; see the notes after the results.", "values": {"plasma_frequency_eV": 3.37, "rms_fermi_velocity_1e5_m_per_s": 5.93, "resistivity_times_mean_free_path_1e-16_ohm_m2": 26.8, "spin_polarisation_of_current_percent": -41}, "structure": {"cell": {"a": 5.754}, "sites": [["Sr", "1a", 0, 0, 0], ["Ca", "3c", 0, 0.5, 0.5], ["Pd", "1b", 0.5, 0.5, 0.5]], "relaxed_in": "r²SCAN", "starting_structure": "a calculated one from the Alexandria database"}, "ground_state": {"method": "r²SCAN", "program": "dft", "energy_above_hull_meV_per_atom": 30, "magnetic_order": "ferromagnetic"}, "notes_on_the_results": {"notes": ["The mean plasma frequency is 1.83 eV for the majority spin and 2.83 eV for the minority spin, which add in squares. In these sums the two spins have 0.15 and 0.32 states per eV and atom, with root-mean-square velocities of 5.66 and 6.06 × 10⁵ m/s. With one relaxation time, the current's spin polarisation is 41%, in favour of the minority spin.", "The remaining notes are on the crystal's structure and ground state.", "DFT often gives a metal weak moments that the real one lacks, so this one's may not be real."]}, "run_times": {"this_property": ["r²SCAN single point with band energies, 2 runs (5 atoms, 500 k-points, spin-polarised): 29 s (bands at 28 k-points) and 30 s (bands at 55 k-points) on 4 vCPUs (AMD EPYC).", "r²SCAN single point with band energies (5 atoms, 500 k-points, bands at 320 k-points, spin-polarised): 16 s on 16 vCPUs (AMD EPYC).", "BoltzTraP2, band interpolation and Boltzmann transport, 2 runs (5 atoms, 11 bands): 9 s (28 irreducible k-points) and 10 s (55 irreducible k-points) on 4 vCPUs (AMD EPYC).", "Together these used 9.5 vCPU-minutes."]}}